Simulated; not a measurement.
{"material": "amorphous In₉₅Zn₅ oxide", "nominal_atomic_percent": {"In": 38.38, "O": 59.6, "Zn": 2.02}, "how_its_cells_were_made": "The learned potential PET-MAD-S 1.6 cooled 6 melts of about 99 atoms (starting temperature 3300 to 3600 K) at 74 to 650 K/ps, with its pressure corrected to DFT's, to 45% of their starting temperature, and then to 300 K in a few ps. VASP, in r²SCAN+rVV10 without spin, then relaxed each glass's atoms and volume at 0 K. Springs kept the hot anions from pairing. So fast a quench leaves more disorder than a real glass has, and the composition may really crystallise or unmix.", "cell": "Number 3 of 6. One cell's values scatter about the glass's.", "atoms_in_the_cell": {"In": 38, "O": 59, "Zn": 2}, "structure": {"method": "A learned potential's quench, last relaxed in r²SCAN+rVV10 by our DFT code.", "cubic_cell_side_angstrom": 11.003, "positions_angstrom": {"In": [[9.69, 4.38, 3.24], [0.19, 5.22, 7.69], [0.31, 9.34, 1.48], [2.01, 3.67, 4.54], [4.4, 6.11, 6.4], [5.19, 7.95, 9.14], [3.72, 8.66, 0.95], [3.81, 8.59, 4.07], [7.33, 7.51, 4.25], [2.11, 10.41, 9.94], [10.1, 1.6, 10.32], [9.67, 9.93, 4.65], [2.91, 5.59, 9.7], [4.05, 1.1, 2.75], [8.13, 5.01, 9.16], [0.09, 7.85, 9.61], [7.75, 8.38, 7.58], [6.96, 10.17, 2.53], [5.27, 10.38, 6.07], [10.2, 2.43, 6.21], [7.52, 1.88, 8.29], [7.2, 2.35, 0.92], [10.7, 7.08, 4.36], [5.38, 4.76, 3.62], [5.11, 2.76, 6.5], [1.54, 10.92, 4.65], [8.39, 7.11, 1.28], [10.46, 10.66, 7.86], [5.65, 5.61, 0.72], [4.32, 2.36, 9.98], [7.72, 4.9, 6.17], [7.26, 1.77, 4.32], [10.01, 1.44, 2.44], [10.92, 4.62, 0.04], [2.09, 6.17, 2.49], [1.89, 2.52, 8.11], [8.48, 9.87, 10.51], [1.65, 8.14, 6.72]], "O": [[5.73, 0.75, 7.62], [3.9, 7.23, 2.52], [7.19, 8.94, 0.97], [1.82, 5.29, 0.63], [4.18, 9.69, 10.12], [5.26, 1.19, 4.94], [7.6, 6.36, 7.67], [8.36, 2.81, 2.68], [5.88, 3.82, 1.77], [9.55, 8.89, 8.58], [2.95, 7.17, 5.4], [4.36, 7.02, 10.84], [8.79, 0.4, 9.02], [0.03, 6.79, 6.4], [0.71, 5.22, 3.79], [10.65, 2.7, 4.12], [8.43, 0.18, 3.62], [9.85, 8.38, 0.28], [3.3, 4.42, 2.92], [0.53, 9.04, 5.13], [1.75, 8.61, 0.08], [9.41, 4.14, 7.27], [9.75, 5.53, 1.53], [1.09, 3.52, 6.43], [8.7, 0.66, 0.81], [3.44, 10.07, 2.52], [10.12, 5.88, 9.54], [4.43, 6.2, 8.37], [1.19, 9.52, 8.24], [1.62, 6.83, 8.55], [8.86, 5.79, 4.58], [7.28, 6.22, 10.63], [3.4, 1.83, 0.9], [3.84, 3.25, 8.08], [8.48, 3.14, 10.14], [10.91, 2.71, 0.92], [5.49, 8.55, 7.07], [10.82, 0.38, 5.9], [6.03, 6.17, 5.16], [0.92, 7.83, 2.76], [1.25, 4.15, 9.28], [5.87, 9.22, 4.13], [2.93, 1.03, 9.1], [6.59, 3.6, 4.93], [3.96, 4.25, 5.44], [0.22, 10.82, 10.78], [6.1, 1.03, 2.33], [3.19, 9.97, 5.59], [8.21, 8.9, 5.7], [6.67, 3.72, 7.76], [2.49, 1.66, 4.05], [4.22, 4.31, 10.71], [8.26, 1.62, 6.25], [10.99, 1.67, 8.33], [0.13, 10.77, 3.0], [6.84, 9.28, 9.28], [9.1, 8.24, 3.22], [6.2, 1.52, 10.19], [6.71, 6.4, 2.49]], "Zn": [[5.57, 10.83, 9.35], [2.98, 3.66, 1.17]]}}, "density": {"method": "The volume that VASP's r²SCAN+rVV10 gave after the learned potential's quench.", "known_error": "It was 4% from the measured density (root mean square) in 45 oxide glasses and dense films.", "g_per_cm3": 6.78}, "thermal_conductivity": {"method": "Calculated by the harmonic theory of Allen and Feldman, in r²SCAN+rVV10 without spin, by our plane-wave PAW DFT code. That relaxed the cell's atoms again at its volume, to 0.003 eV/Å, and found its force constants by perturbation theory, at 500 eV and Γ. They were interpolated to 4×4×4 wavevectors, with the long-ranged forces of the Born charges. A mode's diffusivity sums its couplings to the others by the heat flux, and we gave that sum's delta function a Gaussian's standard deviation of 0.97 meV, which is four spacings of the lower half of the modes. The modes have Bose–Einstein statistics, and the structure is frozen at every temperature. Anharmonicity, the long free paths of sound waves, any electrons' heat and a film's interfaces are left out.", "known_error": "It usually reads low, and it failed its check on films. For about 55 bulk oxide glasses at room temperature, it gave a median 0.8 of the measured value, and 0.65 to 1.1 for eight in ten. About a quarter of those were measured as diffusivities, which we multiplied by our own heat capacities. For 19 oxide and nitride films the median was 0.8 too, but that range was 0.5 to 1.6, and it predicted the changes between one laboratory's films no better than assuming none. In–Zn and In–Ga–Zn oxides read 0.45 to 0.75, and no oxide of Hf or Zr could be checked. Other temperatures are nearly unchecked, and the cold values can be much lower still, as Si₃N₄'s was at 100 K.", "at_300_k_w_per_m_k": 0.804, "along_x_y_and_z_at_300_k_w_per_m_k": [0.71, 0.824, 0.879], "by_temperature_w_per_m_k": {"100 K": 0.458, "150 K": 0.599, "200 K": 0.695, "250 K": 0.76, "300 K": 0.804, "400 K": 0.857, "500 K": 0.885, "600 K": 0.901}}, "dielectric_response": {"method": "Perturbation theory in r²SCAN+rVV10 by our DFT code, on a shifted 2×2×2 mesh, with the ions' part from the harmonic modes at Γ. One soft mode can dominate that part in a cell.", "known_error": "These weren't themselves checked against measurements. In 356 oxide cells both constants were a median 2% above those of a method in VASP, whose static constant erred by about 25% against measured oxides. That one was 1.6 to 1.8 times too high for five of nine films with much La or Zr, and only 0.4 to 0.6 of the four highest measured constants, those of Nb₂O₅, SrTa₂O₆, LaLuO₃ and a bismuth borate.", "electronic_dielectric_constant": 4.56, "static_dielectric_constant": 15.8, "mean_born_charges_e": {"In": 3.24, "O": -2.16, "Zn": 2.07}}, "notes_on_the_results": {"remarks": ["4 of the 6 melts showed Bragg peaks at first, and ended amorphous only when cooled again, faster."]}, "run_times": ["r²SCAN+rVV10 relaxation, perturbation theory with a field and Allen–Feldman sums in our DFT code (99 atoms): 712 s on 16 vCPUs (AMD EPYC)."]}